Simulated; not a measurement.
{"formula": "C12H6Br4", "space_group": "C2/c", "property": "spin–orbit splittings at the band edges", "method": {"name": "r²SCAN with spin–orbit coupling", "program": "dft", "known_error": "In our tests on 11 semiconductors with no atom heavier than tellurium, r²SCAN's split-off energies were typically 5% under the measured ones (in Carrier and Wei, arXiv:cond-mat/0403409), while its gaps are usually too narrow, and its spin splittings have had only one test against measurement (Sakano et al., arXiv:1205.3005)."}, "notes": ["The bands, and so the gap, were made self-consistent with spin–orbit coupling, with no atom moved.", "The crystal has an inversion, which with time reversal keeps every level twofold, so no band's spins are split.", "Coordinates of k are in the reciprocal axes of the conventional cell.", "The remaining notes are on the crystal's structure and ground state.", "In a crystal of molecules, the gap in r²SCAN+rVV10 was typically 35 to 45% narrower than by G₀W₀ in our tests."], "values": {"r²SCAN_gap_without_the_coupling_eV": 3.3, "r²SCAN_gap_with_the_coupling_eV": 3.3, "valence_top_at": "zone-boundary point k = (0.5, 0.5, 0)", "conduction_bottom_at": "near k = (0.11, 0.56, 0)", "valence_spin_splitting_meV": 0, "valence_spin_splitting_coefficient_α_eV_Å": 0, "conduction_spin_splitting_meV": 0, "conduction_spin_splitting_coefficient_α_eV_Å": 0}, "structure": {"cell": {"a": 16.639, "b": 7.196, "c": 11.096, "beta": 110.9}, "sites": [["C", "8f", 0.0073, 0.2175, 0.3195], ["C", "8f", 0.0339, 0.2274, 0.584], ["C", "8f", 0.0449, 0.2753, 0.008], ["C", "8f", 0.059, 0.2722, 0.1387], ["C", "8f", 0.0871, 0.1666, 0.4101], ["C", "8f", 0.0987, 0.1738, 0.5399], ["H", "8f", 0.0451, 0.232, 0.6861], ["H", "8f", 0.1206, 0.3138, 0.2081], ["H", "8f", 0.1389, 0.1209, 0.3796], ["Br", "8f", 0.1366, 0.3448, 0.9538], ["Br", "8f", 0.2065, 0.1065, 0.6649]], "relaxed_in": "r²SCAN+rVV10", "starting_structure": "a measured one from the Crystallography Open Database"}, "ground_state": {"method": "r²SCAN+rVV10", "program": "dft", "energy_above_hull_meV_per_atom": 190, "magnetic_order": "none"}, "notes_on_the_results": {"notes": ["Without the coupling, neither edge is a threefold level that lies clear of the other bands, so no split-off energy is given."]}, "run_times": {"this_property": ["r²SCAN single point, 2 runs (44 atoms): 4 s (20 k-points) and 26 s (72 k-points) on 16 vCPUs.", "r²SCAN single point with band energies, 2 runs (44 atoms, 20 k-points): 7 s (bands at 37 k-points) and 25 s (bands at 54 k-points) on 16 vCPUs.", "r²SCAN+SOC single point with band energies (44 atoms, 20 k-points, with a search for the band edges over many further k-points): 50 s on 16 vCPUs (Intel Xeon).", "Together these used 30 vCPU-minutes."]}}